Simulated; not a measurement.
{"formula": "Ba3Ta4O12", "space_group": "Im-3m", "property": "vacancy", "of": {"defect": "Ba vacancy", "charge": 0}, "method": {"name": "r²SCAN supercell, relaxed in a fixed cell", "program": "dft", "known_error": "In 25 pure metals the vacancy's energy was 0.3 eV from the measured one on average and up to 1.1 eV off; no alloy or metallic compound was checked, and of magnetic compounds only two oxides, whose O vacancies were 0.3 and 0.9 eV too high."}, "notes": ["It is in a supercell of 76 atoms that repeats every 11.4 Å.", "In the compound the chemical potential of Ba is at most its element's, and wherever it is lower, the vacancy costs less by as much.", "The values leave out spin–orbit coupling."], "values": {"formation_energy_with_its_atom_put_in_its_element_eV": 2.75, "the_same_with_no_atom_moved_eV": 3.59, "element_as": "bcc Ba (space group Im-3m)", "change_of_net_moment_muB": 0.0}, "structure": {"cell": {"a": 8.09}, "sites": [["Ba", "6b", 0, 0.5, 0.5], ["Ta", "8c", 0.25, 0.25, 0.25], ["O", "24h", 0, 0.2538, 0.2538]], "relaxed_in": "r²SCAN", "starting_structure": "a calculated one from the Alexandria database"}, "ground_state": {"method": "r²SCAN", "program": "dft", "energy_above_hull_meV_per_atom": 26, "magnetic_order": "none"}, "notes_on_the_results": {"notes": ["Relaxing moves the nearest atoms: 12 O by 0.04 Å outwards.", "A learned potential (PET-OMat) gave DFT its first guess, and found no other low minimum by pushing the atoms around this vacancy."]}, "run_times": {"this_property": ["The learned potential PET-OMat, relaxations of a supercell with a vacancy (75 atoms, 1 defect position): 40 s on 16 vCPUs (AMD EPYC).", "r²SCAN relaxation in a fixed cell, 2 runs (16 k-points, 5 steps): 18 s (75 atoms) and 18 s (76 atoms) on 16 vCPUs (AMD EPYC).", "r²SCAN single point, 4 runs (75 atoms): from 15 s (16 k-points) to 46 s (5×5×5 k-mesh) on 16 vCPUs (AMD EPYC), summing to 1.9 min.", "r²SCAN single point, 2 runs (19 atoms): 7 s (4×4×4 k-mesh) and 12 s (500 k-points) on 4 vCPUs.", "Together these used 51 vCPU-minutes.", "Its runs, timed or not, include those on the perfect crystal, but not any shared ones behind its element's energy."]}}